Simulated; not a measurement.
{"molecule": "V(NtBu)F3", "what": "The cross section and rate for the ionisation of (tert-butylimido)trifluorovanadium by electrons, with its polarisability, in the gas", "formula": "C4H9F3NV", "ligands": {"NtBu": "tert-butylimido"}, "about": "Each species is calculated as one molecule in vacuum, in its lowest form found. Molecules are chosen to fill series, and some have never been made.", "series": ["The ions of M(NtBu)F3, in the gas", "The ions of V(NtBu)X3, in the gas"], "method": {"structure": "The lowest form found of the neutral, a singlet, from starts that the learned potential OrbMol-v2 proposed. It was relaxed in ωB97X-D3(BJ), in PySCF.", "cross_section": "The binary-encounter-Bethe (BEB) model of Kim and Rudd (Phys. Rev. A 50, 3954), a formula with no fitted constant, on the binding and kinetic energies of Hartree–Fock orbitals from PySCF 2.15.1. Those are in def2-TZVP. The level with the largest share (99%) of the orbital that ωB97X-D3(BJ)'s ion lacks is moved to ωB97M-V's vertical ionisation energy, as is any that lies above that, and the others keep Hartree–Fock's energies, which are often too deep. The rates depend strongly on those levels, so they're rougher than the peak. It's the total over all the ions that a collision gives, but leaves out excitation followed by autoionisation. Orbitals of like energies are listed together. Atoms beyond Ne have that basis uncontracted, and SBKJC core potentials, after Huo and Kim (Chem. Phys. Lett. 319, 576). Ionisation from those cores is left out.", "on_G₀W₀'s_levels": "The same sum, on ωB97X-D3(BJ)'s orbitals in that basis, with their binding energies from PySCF's G₀W₀ (density-fitted, by analytic continuation), and with no level moved. Each estimates a band of the photoelectron spectrum, without spin–orbit coupling, though beyond about 20 eV a real band often breaks up into satellites. Levels that DFT puts deeper than 40 eV only keep DFT's energies, and are marked so. A level's make-up is Löwdin's, in the free atoms' orbitals.", "dipole_and_polarisability": "ωB97M-V without its VV10 term, in PySCF, with all electrons in x2c-TZVPPall and diffuse functions. The polarisability is the electronic part alone, from the dipole in small static fields."}, "checks_against_measurements": ["On 1 measured peak cross section of a transition metal's compound, BEB on Hartree–Fock's levels is off by 0.30 Å² (2.0%), but that is too few to judge. BEB on G₀W₀'s levels is off by 9.7%.", "The rates, and the cross sections away from the peak, aren't checked.", "On 23 measured first photoelectron bands of transition metals' compounds (mostly closed shells), G₀W₀ is off by a mean of 0.25 eV (2.6%) and at most 0.7 eV, which passes the limit of 5% that was set beforehand. Their deeper levels aren't checked.", "On 16 measured polarisabilities (of hydrides, halides, three metallocenes and OsO4), ωB97M-V is off by a mean of 0.31 Å³ (3.6%), which passes the limit of 6% that was set beforehand, as do its trends. It had no case like this one, so this counts as unchecked."], "doubts": ["Some of these results are doubtful; see the notes after them."], "vertical_ionisation_energy_eV": {"ωB97M-V": 10.63, "PBE0-D3(BJ)": 10.41, "r²SCAN-D4": 10.12, "B2GP-PLYP-D3(BJ)": 12.03}, "Hartree–Fock_orbitals_[binding_eV,kinetic_eV,electrons]": [[12.1, 60.8, 4, "moved to the ionisation energy"], [14.1, 35.9, 4], [14.7, 28.6, 2], [14.8, 41.4, 2], [15.6, 29.2, 4], [16.7, 85.2, 2], [17.1, 62.4, 4], [17.4, 51.4, 4], [17.6, 70.4, 2], [18.2, 70.3, 8], [18.6, 85.0, 4], [21.2, 48.1, 2], [26.2, 34.9, 4], [28.0, 49.4, 2], [32.9, 45.9, 2], [42.0, 107.5, 6], [61.4, 75.3, 6], [94.2, 41.7, 2], [306.5, 435.9, 8], [425.3, 602.0, 2], [715.0, 1013.4, 6]], "BEB_cross_section_Å²": {"12 eV": 0.207, "15 eV": 0.777, "20 eV": 3.4, "30 eV": 8.81, "50 eV": 14.2, "70 eV": 16.1, "100 eV": 16.6, "200 eV": 14.3, "500 eV": 8.98, "1000 eV": 5.6}, "its_peak": {"eV": 94, "Å²": 16.6}, "BEB_rate_coefficient_for_Maxwellian_electrons_m³_per_s": {"kT = 2 eV": {"value": 1.4e-16, "with_the_methods'_highest_and_lowest_ionisation_energies": [8.2e-17, 1.8e-16]}, "kT = 3 eV": {"value": 1.5e-15, "with_the_methods'_highest_and_lowest_ionisation_energies": [1.1e-15, 1.7e-15]}, "kT = 5 eV": {"value": 1.3e-14, "with_the_methods'_highest_and_lowest_ionisation_energies": [1.1e-14, 1.4e-14]}, "kT = 10 eV": {"value": 8.5e-14, "with_the_methods'_highest_and_lowest_ionisation_energies": [7.9e-14, 8.8e-14]}}, "on_G₀W₀'s_levels": {"G₀W₀_levels_[binding_eV,kinetic_eV,electrons,make-up]": [[11.0, 66.5, 4, "41% N 2p"], [13.1, 36.6, 4, "59% C 2p, 27% H 1s"], [13.5, 46.1, 2, "43% C 2p, 23% H 1s"], [13.9, 29.3, 2, "57% C 2p, 41% H 1s"], [14.2, 87.6, 2, "100% F 2p"], [14.5, 47.3, 4, "40% C 2p, 33% F 2p"], [14.7, 66.7, 4, "68% F 2p"], [15.0, 78.3, 2, "91% F 2p"], [15.4, 70.5, 4, "64% F 2p"], [15.7, 79.1, 6, "72% F 2p"], [16.1, 48.3, 4, "40% C 2p, 21% F 2p"], [16.5, 43.4, 2, "47% C 2p"], [18.7, 49.4, 2, "23% C 2p, 21% C 2s"], [23.1, 35.7, 4, "47% C 2s, 31% H 1s"], [23.9, 50.0, 2, "31% N 2s, 28% C 2s"], [27.8, 45.2, 2, "43% C 2s, 27% N 2s"], [35.5, 109.2, 6, "92% F 2s"], [52.0, 73.9, 6, "96% V 3p", "DFT's"], [79.5, 40.9, 2, "96% V 3s", "DFT's"], [280.4, 435.5, 8, "99% C 1s", "DFT's"], [393.4, 601.3, 2, "100% N 1s", "DFT's"], [673.5, 1012.9, 6, "100% F 1s", "DFT's"]], "BEB_cross_section_Å²": {"12 eV": 0.134, "15 eV": 1.01, "20 eV": 4.81, "30 eV": 11.0, "50 eV": 16.9, "70 eV": 18.8, "100 eV": 19.2, "200 eV": 16.4, "500 eV": 10.2, "1000 eV": 6.35}, "its_peak": {"eV": 91, "Å²": 19.3}, "BEB_rate_coefficient_for_Maxwellian_electrons_m³_per_s": {"kT = 2 eV": 1.7e-16, "kT = 3 eV": 1.9e-15, "kT = 5 eV": 1.7e-14, "kT = 10 eV": 1.1e-13}, "agreement": "Its first level, at 10.97 eV, is 3% above ωB97M-V's vertical ionisation energy. Its peak is 16% above that on Hartree–Fock's levels, and its rate at kT = 3 eV is 29% above theirs."}, "in_ωB97M-V": {"dipole_moment_D": 4.14, "mean_polarisability_Å³": 13.8}, "atoms_in_ωB97X-D3(BJ)_Å": "V 0.000 0.000 0.000; C -0.406 -3.744 -0.258; C 0.818 -2.864 -0.545; C 1.986 -3.213 0.386; C 1.234 -2.952 -2.019; N 0.439 -1.491 -0.278; H -1.248 -3.461 -0.907; H -0.157 -4.800 -0.444; H -0.723 -3.637 0.790; H 2.843 -2.548 0.200; H 1.687 -3.111 1.440; H 2.303 -4.253 0.209; H 0.403 -2.655 -2.676; H 2.091 -2.292 -2.221; H 1.522 -3.987 -2.262; F -1.599 -0.049 0.689; F 0.010 0.837 -1.528; F 1.151 0.687 1.112", "notes_on_the_results": {"doubts": ["The double hybrid lies 1.40 eV outside the other functionals' range for the vertical ionisation energy. Either side may be wrong, as where one determinant describes a species badly.", "In the reference determinant of B2GP-PLYP-D3(BJ), V(NtBu)F3⁺ at the neutral's structure is a mixture of spins (⟨S²⟩ is 1.23, against 0.75 for a pure doublet), which makes B2GP-PLYP-D3(BJ) less sure."]}, "run_times": ["ωB97X-D3(BJ) relaxations of a neutral species, with its vibrations, and its single points in four functionals and with spin–orbit coupling, and its ions at that structure, its Hartree–Fock orbitals and its dipole in small fields, in PySCF (18 atoms): 2,078 s on 8 vCPUs (AMD EPYC).", "ωB97X-D3(BJ) single points of a neutral and its cation, with the neutral's Hartree–Fock orbitals and G0W0 levels, in PySCF (18 atoms): 248 s on 8 vCPUs (AMD EPYC)."]}